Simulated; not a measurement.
{"material": "amorphous W₆₈Ti₁₇Al₁₅", "nominal_atomic_percent": {"Al": 15.0, "Ti": 17.0, "W": 68.0}, "how_its_cells_were_made": "The learned potential PET-MAD-S 1.6 cooled 6 melts of about 100 atoms (starting temperature 3000 to 3300 K) at 33 to 110 K/ps, with its pressure corrected to DFT's, to 45% of their starting temperature, and then to 300 K in a few ps. VASP, in r²SCAN at one k-point, without spin, then relaxed each glass's atoms and volume at 0 K. So fast a quench leaves more disorder than a real glass has, and the composition may really crystallise or unmix.", "cell": "Number 6 of 6. One cell's values scatter about the glass's.", "atoms_in_the_cell": {"Al": 16, "Ti": 17, "W": 70}, "structure": {"method": "A learned potential's quench, relaxed in r²SCAN by VASP.", "cubic_cell_side_angstrom": 11.878, "positions_angstrom": {"Al": [[1.72, 3.36, 11.84], [7.03, 11.19, 2.16], [4.05, 0.48, 9.74], [0.42, 6.8, 2.56], [4.02, 6.63, 8.74], [7.69, 4.13, 3.94], [10.17, 0.04, 2.26], [4.74, 6.58, 2.01], [9.8, 3.74, 10.54], [3.98, 8.75, 3.88], [10.89, 4.54, 7.29], [6.54, 4.22, 6.48], [9.42, 10.5, 9.16], [6.34, 6.89, 7.34], [7.37, 9.48, 10.51], [7.89, 8.19, 5.54]], "Ti": [[8.97, 11.32, 11.77], [6.41, 6.98, 10.05], [6.77, 1.63, 5.9], [11.76, 10.71, 10.69], [5.65, 6.46, 4.72], [8.08, 1.91, 0.4], [11.51, 5.17, 0.21], [8.41, 5.24, 8.5], [5.07, 11.54, 7.25], [9.91, 7.15, 1.68], [10.28, 5.25, 3.86], [2.7, 10.64, 5.86], [5.14, 11.79, 4.33], [8.31, 9.07, 1.1], [4.16, 10.86, 1.91], [3.15, 3.25, 9.41], [10.07, 1.14, 9.87]], "W": [[3.79, 7.56, 11.33], [2.3, 5.81, 1.06], [1.24, 1.05, 10.31], [11.16, 6.16, 9.54], [5.49, 1.49, 1.9], [1.43, 5.99, 7.84], [11.28, 1.98, 0.37], [9.01, 6.38, 11.04], [7.06, 0.22, 9.53], [2.88, 6.11, 3.73], [3.08, 1.25, 3.24], [3.82, 1.83, 5.92], [7.08, 9.73, 7.86], [7.79, 2.6, 8.85], [8.77, 7.89, 8.55], [9.1, 9.85, 3.58], [2.02, 10.79, 3.36], [2.91, 10.32, 11.23], [10.61, 7.04, 6.94], [1.55, 3.5, 6.93], [5.62, 4.62, 8.91], [6.95, 6.72, 0.76], [5.4, 2.46, 11.12], [9.94, 0.67, 5.03], [9.07, 3.05, 5.86], [7.67, 1.49, 3.48], [5.56, 9.0, 0.65], [3.88, 4.77, 6.52], [2.56, 8.5, 1.64], [7.28, 4.35, 10.96], [5.32, 9.17, 6.01], [8.68, 0.36, 7.39], [5.1, 3.25, 4.1], [3.71, 3.67, 1.74], [0.77, 8.03, 11.74], [0.64, 4.15, 2.45], [1.94, 5.67, 10.4], [2.19, 1.13, 7.85], [3.25, 7.46, 6.24], [5.73, 11.53, 11.67], [10.08, 8.73, 11.05], [6.5, 8.85, 3.26], [2.31, 3.5, 4.33], [8.65, 5.72, 5.88], [3.26, 1.21, 0.36], [5.26, 2.24, 8.11], [6.34, 4.09, 1.67], [8.97, 4.55, 1.29], [11.53, 3.19, 4.98], [9.93, 2.67, 2.84], [0.81, 5.88, 5.27], [4.51, 5.0, 11.35], [1.05, 1.04, 5.42], [0.34, 3.51, 9.5], [11.71, 11.33, 7.51], [7.38, 10.86, 5.26], [11.06, 1.97, 7.55], [11.4, 9.37, 1.8], [0.74, 8.74, 6.6], [0.46, 1.5, 2.85], [2.37, 10.54, 8.52], [4.82, 9.61, 9.52], [10.62, 7.91, 4.42], [1.42, 8.46, 4.23], [7.92, 6.69, 3.21], [1.12, 11.35, 1.05], [2.05, 8.2, 9.3], [11.45, 8.79, 8.85], [9.76, 9.85, 6.49], [11.65, 10.61, 4.61]]}}, "density": {"method": "The volume that VASP's r²SCAN gave after the learned potential's quench.", "known_error": "Against 31 measured amorphous metals it was 3% high on average, and its root-mean-square error in a change was 9%.", "g_per_cm3": 14.0}, "resistivity": {"method": "Calculated by the Kubo–Greenwood formula, in r²SCAN without spin, by our plane-wave PAW DFT code, at 500 eV on a shifted 3×3×3 mesh. The formula's delta function is broadened to a half-width of 0.1 eV at 1/e of its height. The conductivity is averaged over the axes. The structure is VASP's relaxed one, with no thermal motion, so the temperature enters only by the Fermi function. Spin–orbit coupling, localisation beyond the cell, and a real sample's impurities, voids and surfaces are left out.", "known_error": "It narrowly missed our bar on 93 measured amorphous metals with under 40% of Mn, Fe and Co. It was about 10% low on average, and the root-mean-square error of the logarithm was 26% (32% among films), against 53% for one constant. By a split made afterwards, the 71 that are based on transition metals give 21% against 28%, with 83% of clearly different pairs in the right order, where our bar is 85%. All ten that measure over 300 µΩ cm came out at 0.4 to 0.7 of that. Only one of the 93 held nitrogen, and none was a boride or phosphide of an early transition metal.", "at_300_k_microohm_cm": 164.0, "at_other_broadenings_microohm_cm": {"0.05 eV": 170.0, "0.2 eV": 160.0, "0.4 eV": 153.0}, "notes_on_the_results": {"cautions": ["Among the checked alloys that were calculated at 100 to 200 µΩ cm, one constant did as well as this method (22%), so a small difference from another such alloy may not be real."]}}, "density_of_states": {"method": "Our sums over the same levels, in r²SCAN without spin, by our plane-wave PAW DFT code, each broadened by exp(−x²/s²) with s = 0.15 eV, and counting both spins.", "known_error": "It wasn't checked against measurements. A measured Sommerfeld coefficient is larger than the bare one, by the electrons' coupling to vibrations and spins.", "at_the_fermi_level_per_ev_and_atom": 0.66}, "run_times": ["r²SCAN ground state and Kubo–Greenwood sums in our DFT code (103 atoms): 284 s on 16 vCPUs (AMD EPYC)."]}